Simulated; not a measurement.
{"fragment": "SiHCl3", "formula": "SiHCl3", "covered_by": "CH2CHCH2*, 6 in the cell, or 3.8 a nm²", "face": "PtSi(011)", "about": "Part of a network of reactions for the thermal atomic layer deposition of PtSi on itself. The slab was cut from the crystal at rev-vdW-DF2's lattice (a = 5.657, b = 3.626, c = 5.967 Å), and is 8.2 Å thick, with its lowest 50% of atoms held and Si outermost. In rev-vdW-DF2 it had the lowest surface energy of 37 endings of 9 low-index faces that aren't polar, each in its smallest cell, at chemical potentials midway between those of the film's equilibria with its two neighbouring solids. In rev-vdW-DF2's tests of this slab with Cl, CO and an adatom, a finer k-mesh than the energies' moved an energy of adsorption by up to 0.02 eV (1.4%), and more held layers by 0.11 eV (9.7%), where the percentages are of those energies' mean size.", "method": "Plane-wave PAW DFT in our DFT code. rev-vdW-DF2 made the structures and vibrations, from starts that learned potentials proposed, and r²SCAN+rVV10, optB88-vdW and RPBE are single points on those structures. optB88-vdW is close kin to rev-vdW-DF2, so their agreement shows little. RPBE has no dispersion, so it binds large fragments too weakly, to the slab and to each other. A star marks what is adsorbed. Energies are electronic, with no zero-point energy unless they say so. PET-MAD ran with D3 dispersion. The slab is Pt48Si48, with its lowest 48 atoms held, in a cell of 1.58 nm² by 27.5 Å, with a dipole correction. Its k-mesh is 2×2 shifted for structures and 2×2 shifted for energies, which are extrapolated from a Gaussian smearing of 0.2 eV. Each energy had a search for lower electronic states. rev-vdW-DF2's also tested for a magnet, and the other methods have spin only where it found one. In a bond or a structure the slab's atoms are marked (s) and the layer's (l), and z is from the slab's highest atom under the layer alone. Atoms count as bonded within 1.22 times the sum of their covalent radii plus 0.1 Å, and hollows of different stacking aren't told apart. Wavenumbers are with the slab held still, so by the reduced mass the stretch of a bond to one of its atoms is too low, by up to about half where that atom is much the lighter. The layer is held still too, so the stretch of a heavy atom's bond to one of its light atoms can be several times too low. The layer's copies are spectators, and whatever the equation names is added to them. Every structure has that same count, which stay whole on the slab but are arranged anew, and its energy is taken against the layer alone, as its own search arranged it, which needn't be the lowest way. What is added can squeeze the spectators into the rest of a small cell, which can cost more than on a wide face at this coverage. Only a metal atom that is added, bare or in a complex, may bond to spectators, and not if one of its ligands is their like. Any other bond to one counts as another species, and so as another step. Whether such a layer would form, or last at a process's temperature, isn't tested here.", "the_layer_alone_in_rev-vdW-DF2": {"copies_by_their_bonds": {"C to 1 Si": 4, "C to 1 Pt; C to 1 Si (×2)": 2}}, "known_errors": ["Against 9 binding energies of H, O and small molecules on Ru, Rh and Ir, derived from measurements, the mean absolute error was 0.33 eV (29% of the mean size) in rev-vdW-DF2, 0.49 (43%) in r²SCAN+rVV10, 0.33 (29%) in optB88-vdW and 0.29 (25%) in RPBE. In rev-vdW-DF2, all of them were too strong. RPBE's error is mostly that of NH₃ and two alkanes, which it binds too weakly or not at all. In rev-vdW-DF2, 7 differences between them of over 0.2 eV (0.61 on average) were 25% off, and 100% had the right sign. So rev-vdW-DF2 missed our pass mark (0.2 eV and 25%, with differences under 50% off and 85% right in sign). Trends between faces are barely tested. No measured case had a halogen, a precursor or a large ligand, or was on Mo or a compound.", "That check is of clean faces. Among spectators only two values were checked, water's binding among O on Ru and CO's barrier to burning among O on Rh (with 0.44 of a layer, against the measured 0.5), and the mean absolute error was 0.18 eV (20% of the mean size) in rev-vdW-DF2, 0.33 (37%) in r²SCAN+rVV10, 0.18 (21%) in optB88-vdW and 0.27 (30%) in RPBE. These are too few for a pass.", "A lower arrangement may exist. A fragment that is no step's reactant has seldom had such a start.", "Of 161 random states and tops on covered faces, a search twice as long from another seed found one lower by over 0.1 eV for 29 (18%), by 1.12 eV at most, and only a higher one for 25. It found one for 1 of the 2 that had none.", "In 14 random cases with no spin in the narrower cells, VASP's r²SCAN+rVV10 gave the saddles' heights over their two ends within 0.008 eV of this program's on average (1.0% of their mean size), and 0.04 eV at worst."], "search": "The learned potential PET-MAD relaxed 56 starts, and then 32 changes to the lowest. The starts brought the free molecule down onto the layer or into a hole in it, or took its poses from the clean face, so a lower form may lie behind a barrier. Another learned potential relaxed the lowest again. DFT relaxed 5 of the proposed structures.", "reaction": "SiHCl3(g) → SiHCl3*", "its_energy_eV": {"covered": {"rev-vdW-DF2": -0.44, "r²SCAN+rVV10": -0.47, "optB88-vdW": -0.6, "RPBE": 0.3, "range": "0.90 eV, 199% of their mean size (0.16 eV without RPBE)", "signs": "differ, but only by RPBE's"}, "clean": {"rev-vdW-DF2": -0.37, "r²SCAN+rVV10": -0.42, "optB88-vdW": -0.49, "RPBE": 0.23}}, "rise_from_the_clean_face_eV": {"rev-vdW-DF2": -0.06, "r²SCAN+rVV10": -0.05, "optB88-vdW": -0.1, "RPBE": 0.08, "range": "0.18 eV, of values near zero (0.05 eV without RPBE)", "signs": "differ, but only by RPBE's"}, "in_rev-vdW-DF2": {"bonded": "it lies clear of the slab", "bonded_on_the_clean_face": "no bond to the slab", "bonds_to_the_slab_Å": "none, and the nearest contact is 3.82 Å", "own_bonds_Å": {"Cl1–Si2": 2.05, "Si2–H3": 1.48, "Si2–Cl4": 2.05, "Si2–Cl5": 2.05}, "bader_charge_e": -0.02, "bader_charges_e": {"Cl1": -0.74, "Si2": 2.8, "H3": -0.61, "Cl4": -0.73, "Cl5": -0.73}, "work_function_eV": {"the_layer_alone": 4.15, "with_it": 4.18}, "wavenumbers_cm-1": "13 19 32 34 43 68 165 172 237 465 561 568 761 773 2232", "to_the_nearest_spectators_Å": ["Cl1–H(l) 2.87", "Cl1–H(l) 2.94", "Si2–H(l) 3.12"], "structure_Å": "Cl1 0.00 0.00 2.57; Si2 -0.20 0.74 4.47; H3 0.11 2.18 4.49; Cl4 1.08 -0.25 5.73; Cl5 -2.13 0.44 5.10; H(l) 2.82 -0.52 2.47; H(l) -0.88 -2.72 1.86; H(l) -0.99 2.80 2.28"}, "run_times": ["a search for a fragment's layers with the learned potential PET-MAD (208 atoms): 12,442 s on 16 vCPUs (AMD EPYC).", "anneals by molecular dynamics, and relaxations with a learned potential, and not DFT (144 atoms): 141 s on one shared H100.", "relaxations with a learned potential, and not DFT, 2 runs (144 to 149 atoms): 2 to 4 s each on one shared H100.", "rev-vdW-DF2 relaxation of a slab in our DFT code, 9 runs (144 to 149 atoms): 287 to 1,312 s each on 16 vCPUs (AMD EPYC, Intel Xeon).", "rev-vdW-DF2 single point on a slab in our DFT code, with a search for lower electronic states, 3 runs (144 to 149 atoms): 88 to 494 s each on 16 vCPUs (AMD EPYC).", "a search for a fragment's poses with the learned potential PET-MAD (101 atoms): 455 s on 16 vCPUs (AMD EPYC).", "a search for a fragment's poses among spectators with the learned potential PET-MAD (149 atoms): 964 s on 16 vCPUs (Intel Xeon).", "r²SCAN+rVV10 single point on a slab in our DFT code, with a search for lower electronic states, 2 runs (144 to 149 atoms): 264 to 337 s each on 16 vCPUs (AMD EPYC, Intel Xeon).", "optB88-vdW single point on a slab in our DFT code, with a search for lower electronic states, 2 runs (144 to 149 atoms): 76 to 92 s each on 16 vCPUs (AMD EPYC, Intel Xeon).", "RPBE single point on a slab in our DFT code, with a search for lower electronic states, 2 runs (144 to 149 atoms): 64 to 66 s each on 16 vCPUs (AMD EPYC, Intel Xeon).", "rev-vdW-DF2 force constants of an adsorbate by finite differences in our DFT code (149 atoms): 648 s on 16 vCPUs (AMD EPYC)."]}